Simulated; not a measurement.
{"formula": "KMo3O6(PO4)2", "space_group": "P2_1/m", "property": "Bader charges", "method": {"name": "r²SCAN+U (U = 2.7 eV on Mo), with Bader's analysis of the density", "program": "our DFT code", "known_error": "In our tests on over 100 crystals, our DFT code's and VASP's mean charges of an element differed by 0.01 e in the median, and by about 0.3 e at most, in perchlorates, where our DFT code's match a calculation with all the electrons."}, "notes": ["Sites are numbered by element in the order of the structure's list, and are given only where an element's atoms differ by 0.05 e or more.", "A Bader charge is not an oxidation state: in a salt it's usually smaller, and in an alloy it also counts how the atoms share the space.", "Our own script averages the atoms' charges, and gives any maximum of the density on a bond between two like atoms of a non-metal or metalloid to those atoms.", "The remaining notes are on the crystal's structure and ground state.", "The gap in r²SCAN+U may be too narrow, but a U on Mo or W can also open a gap in a crystal that is really a metal.", "r²SCAN+U can choose the wrong magnetic order, or give one to a crystal that really has none.", "A U can give moments to a compound with one d electron that really has none, as it does the metal SrVO₃, and VO₂, whose ions really pair."], "caution": "The crystal's structure or ground state is in some doubt; see the notes after the results.", "structure": {"cell": {"a": 8.719, "b": 6.411, "c": 10.644, "beta": 111.52}, "sites": [["K", "2e", 0.0133, 0.25, 0.2485], ["Mo", "2e", 0.3405, 0.25, 0.8781], ["Mo", "2e", 0.7339, 0.25, 0.5084], ["Mo", "2e", 0.747, 0.25, 0.83], ["P", "2e", 0.3538, 0.25, 0.5634], ["P", "2e", 0.3887, 0.25, 0.1992], ["O", "2e", 0.2902, 0.25, 0.6796], ["O", "2e", 0.4517, 0.25, 0.0821], ["O", "2e", 0.5356, 0.25, 0.3323], ["O", "2e", 0.5419, 0.25, 0.6154], ["O", "2e", 0.5675, 0.25, 0.8853], ["O", "2e", 0.8494, 0.25, 0.7047], ["O", "2e", 0.888, 0.25, 0.4508], ["O", "2e", 0.9131, 0.25, 0.9733], ["O", "4f", 0.2255, 0.0344, 0.872], ["O", "4f", 0.2769, 0.0601, 0.1895], ["O", "4f", 0.2832, 0.0605, 0.4724]], "relaxed_in": "r²SCAN+U (U = 2.7 eV on Mo)", "starting_structure": "a measured one from the Crystallography Open Database"}, "values": {"mean_charges_e": {"K": 0.91, "Mo": 2.81, "P": 3.91, "O": -1.23}, "charges_of_unlike_sites_e": {"Mo1": 2.83, "Mo2": 2.7, "Mo3": 2.9, "O1": -1.46, "O2": -1.46, "O3": -1.49, "O4": -1.54, "O5": -1.08, "O6": -1.02, "O7": -0.81, "O8": -0.77, "O9": -0.85, "O10": -1.45, "O11": -1.47}, "mean_basin_volumes_Å3": {"K": 19.3, "Mo": 9.7, "P": 2.7, "O": 15.8}}, "ground_state": {"method": "r²SCAN+U", "program": "our DFT code", "energy_above_hull_meV_per_atom": 0, "magnetic_order": "ferromagnetic", "kind_of_order_is_decided_in_this_method": false}, "notes_on_the_results": {"notes": ["The remaining notes are on the crystal's structure and ground state.", "The magnetic order is undecided, since the lowest states are too close to rank with confidence.", "The gap depends on the order: in r²SCAN+U and on the same k-points, another state, with opposed spins and no net moment, has a gap that is 0.14 eV wider."]}, "run_times": {"this_property": ["Our DFT code, r²SCAN+U single point with Bader charges (40 atoms, 80 k-points, spin-polarised): 1.7 min on 16 vCPUs (AMD EPYC)."]}}